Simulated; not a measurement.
{"formula": "ScNiAl4", "space_group": "Pmma", "property": "electric field gradients and quadrupole couplings", "method": {"name": "r²SCAN", "program": "our DFT code", "known_error": "In our tests on 74 crystals, 83 quadrupole couplings of various elements lay typically 10% from the measured ones, and within 25% four times in five, though small ones can be far off."}, "notes": ["The gradients are for atoms at rest. Vzz is the tensor's principal value of largest size. A coupling is the size of eQVzz/h, for the isotope's tabulated quadrupole moment Q (Stone, IAEA, INDC(NDS)-0833, 2021). A site's number counts its element's sites in the structure's order.", "The gradient at Ni is less sure than the known error says. In our repeats of gradients over 0.3 × 10²¹ V/m² that passed our other checks, our DFT code's and VASP's sizes differed by over a quarter at 17 of 48 sites of Ni and 12 of 44 of Ir, against 4% of all others."], "caution": "Some of these results are doubtful; see the notes after them.", "structure": {"cell": {"a": 7.597, "b": 3.862, "c": 6.557}, "sites": [["Sc", "2e", 0.25, 0, 0.3776], ["Ni", "2e", 0.25, 0, 0.8034], ["Al", "2a", 0, 0, 0], ["Al", "2f", 0.25, 0.5, 0.0513], ["Al", "4j", 0.068, 0.5, 0.6857]], "relaxed_in": "r²SCAN", "starting_structure": "a calculated one from the Alexandria database"}, "values": {"sites": {"Sc": {"Vzz_1e21_V_per_m2": 2.65, "asymmetry": 0.52, "isotope": "45Sc", "quadrupole_coupling_size_MHz": 14.1, "highest_NQR_line_MHz": 2.93}, "Ni": {"Vzz_1e21_V_per_m2": 2.01, "asymmetry": 0.48, "isotope": "61Ni", "quadrupole_coupling_size_MHz": 7.88, "highest_NQR_line_MHz": 4.09}, "Al1": {"Vzz_1e21_V_per_m2": -3.26, "asymmetry": 0.23, "Vzz_axis": "towards a neighbouring Ni", "isotope": "27Al", "quadrupole_coupling_size_MHz": 11.6, "highest_NQR_line_MHz": 3.43}, "Al2": {"Vzz_1e21_V_per_m2": 1.48, "asymmetry": 0.42, "Vzz_axis": "along a", "isotope": "27Al", "quadrupole_coupling_size_MHz": 5.23, "highest_NQR_line_MHz": 1.52}, "Al3": {"Vzz_1e21_V_per_m2": 1.12, "asymmetry": 0.01, "Vzz_axis": "at 81° to its shortest bond (to Ni)", "isotope": "27Al", "quadrupole_coupling_size_MHz": 3.98, "highest_NQR_line_MHz": 1.19}}}, "ground_state": {"method": "r²SCAN", "program": "our DFT code", "energy_above_hull_meV_per_atom": 93, "magnetic_order": "none"}, "notes_on_the_results": {"notes": ["By Löwdin's projections, Al1's p orbital along the axis of Vzz holds 0.84 electrons, and the two across it 0.73 each on average; Al2's p orbital along the axis of Vzz holds 0.70 electrons, and the two across it 0.82 each on average; Al3's p orbital along the axis of Vzz holds 0.76 electrons, and the two across it 0.82 each on average. These counts move charge from anions to cations, so they compare only between sites with like neighbours, and to about 0.03 electron. In our tests an imbalance of under 0.2 electron followed the gradient poorly.", "At Sc and Ni, a coarser mesh of k-points may change the gradient by up to a quarter, or by 0.04 × 10²¹ V/m² where it is small.", "The remaining notes are on the crystal's structure and ground state.", "Another structure of this formula, one built by analogy with a form of LuNiAl₄, in space group Cmcm, lies 61 meV per atom below the crystal."]}, "run_times": {"this_property": ["Our DFT code, r²SCAN single point with electric field gradients, 2 runs (12 atoms): 9 s (480 k-points) and 13 s (924 k-points) on 16 vCPUs (Intel Xeon).", "Our DFT code, r²SCAN single point (12 atoms, 480 k-points): 14 s on 16 vCPUs (Intel Xeon).", "Together these used 9.6 vCPU-minutes."]}}